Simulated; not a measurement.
{"series": "Core levels after adsorption of the hydrogen halides on hydroxylated monoclinic ZrO₂(-111), with 4.5 bridging OH per nm²", "what_changes": "the halogen", "about": "These values are gathered from the members' own records, and the series may have further members that aren't given here. A pair of members is compared in the methods that have both. The methods disagree on it if two put it in opposite orders, each by more than any stated margin, and it's otherwise too close to tell if one is within that margin. Signs are counted likewise. A percentage is null where the mean size is within the margin. Agreement between methods doesn't show that they're right.", "quantities": [{"quantity": "shift of the named atom's line from the free molecule's, in eV", "methods_and_checks": ["Plane-wave PAW DFT in VASP 6.6.1, as the difference of total energies with and without a core hole, corrected on a surface for the hole's periodic images. Each functional takes the same structure, which r²SCAN+rVV10 in our DFT code relaxed, mostly from a learned potential's proposal. Each element's binding energies are tied to one measured line, so the functionals' agreement on their size shows little, and it's their changes between members that test them. The runs have a frozen core, and on our test molecules r²SCAN's 2p shifts of Al, Si, P and S were on average 6 to 7% larger than all-electron PySCF's, by up to 0.6 eV, and some metals' were off by as large a share or more. A small shift whose initial- and final-state parts nearly cancel can be off by a larger one. A member with unlike atoms of an element gives the sort that its note names. Unless the quantity names an element, that atom can be of another element from one member to the next, as the one that binds comes first. Outside metals each face has its own zero, its vacuum level, so a change of binding energy between faces includes that of their potentials, and spectra wouldn't show it as it stands. Members can differ in their site and coverage, and their own records have the known errors."], "members": [{"member": "HF", "note": "1s of F in HF, bonded to H, and to Zr of the surface; counted from free HF's F bonded to H; its sort is unchecked against measurements", "r²SCAN": -4.05, "HSE06": -4.12, "PBEsol": -4.1}, {"member": "HBr", "note": "3d5/2 of Br in HBr, bonded to H, and to Zr of the surface; counted from free HBr's Br bonded to H; its sort is unchecked against measurements", "r²SCAN": -0.97, "HSE06": -0.94, "PBEsol": -1.07}], "agreement": {"margin": 0.1, "all methods": {"on_each_member's_sign": {"agree": 2, "disagree": 0}, "on_each_pair's_order": {"agree": 1, "disagree": 0}}, "HSE06 against r²SCAN": {"on_each_member's_sign": {"agree": 2, "disagree": 0}, "on_each_pair's_order": {"agree": 1, "disagree": 0}, "mean_difference": -0.02, "mean_absolute_difference_as_percent_of_the_mean_size": 2.0, "mean_absolute_difference_in_changes_between_members_as_percent_of_their_mean_size": 3.2}, "PBEsol against r²SCAN": {"on_each_member's_sign": {"agree": 2, "disagree": 0}, "on_each_pair's_order": {"agree": 1, "disagree": 0}, "mean_difference": -0.075, "mean_absolute_difference_as_percent_of_the_mean_size": 3.0, "mean_absolute_difference_in_changes_between_members_as_percent_of_their_mean_size": 1.6}}}, {"quantity": "shift from the substrate's own line, of a surface atom that the species has changed, in eV", "methods_and_checks": ["Plane-wave PAW DFT in VASP 6.6.1, as the difference of total energies with and without a core hole, corrected on a surface for the hole's periodic images. Each functional takes the same structure, which r²SCAN+rVV10 in our DFT code relaxed, mostly from a learned potential's proposal. Each element's binding energies are tied to one measured line, so the functionals' agreement on their size shows little, and it's their changes between members that test them. The runs have a frozen core, and on our test molecules r²SCAN's 2p shifts of Al, Si, P and S were on average 6 to 7% larger than all-electron PySCF's, by up to 0.6 eV, and some metals' were off by as large a share or more. A small shift whose initial- and final-state parts nearly cancel can be off by a larger one. A member with unlike atoms of an element gives the sort that its note names. Unless the quantity names an element, that atom can be of another element from one member to the next, as the one that binds comes first. Outside metals each face has its own zero, its vacuum level, so a change of binding energy between faces includes that of their potentials, and spectra wouldn't show it as it stands. Members can differ in their site and coverage, and their own records have the known errors."], "members": [{"member": "HF", "note": "3d5/2 of surface Zr bonded to 7 O, and to F of the species; its sort is unchecked against measurements", "r²SCAN": 0.38, "HSE06": 0.39, "PBEsol": 0.36}, {"member": "HBr", "note": "3d5/2 of surface Zr bonded to 6 O, and to Br of the species; its sort is unchecked against measurements", "r²SCAN": -0.22, "HSE06": -0.23, "PBEsol": -0.2}], "agreement": {"margin": 0.1, "all methods": {"on_each_member's_sign": {"agree": 2, "disagree": 0}, "on_each_pair's_order": {"agree": 1, "disagree": 0}}, "HSE06 against r²SCAN": {"on_each_member's_sign": {"agree": 2, "disagree": 0}, "on_each_pair's_order": {"agree": 1, "disagree": 0}, "mean_difference": 0.0, "mean_absolute_difference_as_percent_of_the_mean_size": 3.3, "mean_absolute_difference_in_changes_between_members_as_percent_of_their_mean_size": 3.3}, "PBEsol against r²SCAN": {"on_each_member's_sign": {"agree": 2, "disagree": 0}, "on_each_pair's_order": {"agree": 1, "disagree": 0}, "mean_difference": 0.0, "mean_absolute_difference_as_percent_of_the_mean_size": 6.7, "mean_absolute_difference_in_changes_between_members_as_percent_of_their_mean_size": 6.7}}}]}